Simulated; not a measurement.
{"material": "Mg(0001) on HfC(001) (rock salt structure)", "family": "metal films on conducting carbides and nitrides", "design": {"metal": "Mg(0001)", "substrate": "HfC(001)"}, "interface": "Mg(0001) on HfC(001) (rock salt structure)", "metal_structure": "hcp", "model": "A clean film on a clean face, at 0 K. It is strained to a common cell with at least six of its atoms to a layer, and never to a smaller one or a multiple of that, even where the two lattices match, so it usually meets the face at many different sites. The work of adhesion is the work to part them, or twice the metal's surface energy if that is less. The contact angle follows from it by the Young–Dupré equation.", "method": "r²SCAN+rVV10 with PAW at 450 eV, in the DFT code. The learned potential PET-MAD searched for the face's reconstruction and the film's placing, and DFT relaxed the lowest that it found, with the ceramic's lower half held and the film's outer layers rigid. There is no dipole correction. Each material's crystal and surface energy, and an insulator's band edges, were calculated once beforehand, and aren't among this design's timed runs.", "check_against_measurements": {"summary": "The work of adhesion was compared with published wetting, mostly read at second hand (Samsonov 1980, Xiao 1996, Nicholas 1998, Frage 2002, and others). Nearly all is of liquid drops, whose works were divided by 0.78, the median ratio of the liquids' measured tensions to the calculated surface energies. Only six pairs on these crystals were scored, too few for a verdict. Changes between Ag, Cu, Co and Ni on TiN were 0.89 J/m² off, against 1.68 for predicting none. The one change of substrate was 2.7 J/m² off, against a single doubtful angle for Co on ZrN, so the least change is supported only for a change of metal. On TiN and TiC, Ag, Cu, Co and Sn came out 0.5 to 1.2 J/m² too high. Pairs that reacted in the laboratory or were disputed were left out, though some are allowed here, such as Co on TiC. The angle was not scored, and the height is unchecked. Those six are all on the rock salt structure. Two that were found later, Cu on Mo₂C and Ag on Ti₂SnC, were missed by 0.1 and 0.2 J/m². The second was calculated to wet fully, so its value is just twice silver's surface energy. The other structures are unchecked, as are films of Sb, Bi and compounds.", "properties": {"work of adhesion": {"bar": "missed, with an error in a change of 1.30 J/m² where at most 0.45 was allowed, on 4 independent changes where 8 were needed", "least_change_taken_as_resolved": "1.5 J/m²"}}}, "caution": "Some of these results are doubtful; see the notes after them.", "work_of_adhesion_J_per_m2": 1.33, "work_to_part_J_per_m2": 1.64, "work_to_part_before_sides_relax_J_per_m2": 2.22, "work_to_part_by_PET_MAD_J_per_m2": 1.47, "given_back_as_sides_relax_J_per_m2": {"film": 0.56, "ceramic": 0.02}, "contact_angle_degrees": 0, "metal_surface_energy_J_per_m2": 0.66, "ceramic_surface_energy_mean_of_both_faces_J_per_m2": 2.18, "first_layer_above_highest_ceramic_atom_angstrom": 2.37, "first_layer_to_nearest_ceramic_atom": {"Mg–C": {"least_angstrom": 2.21, "mean_angstrom": 2.51, "film_atoms": 12, "film_atoms_near_the_least": 10, "near_means_within_angstrom": 0.35}, "Mg–Hf": {"least_angstrom": 2.99, "mean_angstrom": 3.16, "film_atoms": 12, "film_atoms_near_the_least": 12, "near_means_within_angstrom": 0.35}}, "in_the_top_angstrom_of_a_cell_of_the_bare_face": "1 C and 1 Hf", "area_angstrom2": 107.2, "film_principal_strains": [0.0633, -0.043], "angle_as_laid_between_film_shortest_in_plane_bond_and_face_shortest_repeat_degrees": 14.0, "k_mesh": [3, 2, 1], "structure_relaxed_by_PET_MAD": {"cell_angstrom": [[-6.548, 6.548, 0.0], [-9.822, -6.548, 0.0], [0.0, 0.0, 28.223]], "elements": ["C", "C", "C", "C", "C", "C", "C", "C", "C", "C", "Hf", "Hf", "Hf", "Hf", "Hf", "Hf", "Hf", "Hf", "Hf", "Hf", "C", "C", "C", "C", "C", "C", "C", "C", "C", "C", "Hf", "Hf", "Hf", "Hf", "Hf", "Hf", "Hf", "Hf", "Hf", "Hf", "C", "C", "C", "C", "C", "C", "C", "C", "C", "C", "Hf", "Hf", "Hf", "Hf", "Hf", "Hf", "Hf", "Hf", "Hf", "Hf", "C", "C", "C", "C", "C", "C", "C", "C", "C", "C", "Hf", "Hf", "Hf", "Hf", "Hf", "Hf", "Hf", "Hf", "Hf", "Hf", "Mg", "Mg", "Mg", "Mg", "Mg", "Mg", "Mg", "Mg", "Mg", "Mg", "Mg", "Mg", "Mg", "Mg", "Mg", "Mg", "Mg", "Mg", "Mg", "Mg", "Mg", "Mg", "Mg", "Mg", "Mg", "Mg", "Mg", "Mg", "Mg", "Mg", "Mg", "Mg", "Mg", "Mg", "Mg", "Mg", "Mg", "Mg", "Mg", "Mg", "Mg", "Mg", "Mg", "Mg", "Mg", "Mg", "Mg", "Mg"], "positions_angstrom": [[-11.459, 1.636, 5.5], [-8.185, -1.638, 5.5], [-8.185, 1.636, 5.5], [-8.185, 4.911, 5.5], [-4.911, -1.638, 5.5], [-4.911, 1.636, 5.5], [-4.911, 4.911, 5.5], [-1.637, 1.636, 5.5], [-11.459, -1.638, 5.5], [-8.185, -4.912, 5.5], [-13.096, 0.0, 5.581], [-9.822, -3.274, 5.581], [-9.822, 0.0, 5.581], [-9.822, 3.274, 5.581], [-6.548, -3.274, 5.581], [-6.548, 0.0, 5.581], [-6.548, 3.274, 5.581], [-3.274, 0.0, 5.581], [-13.096, -3.274, 5.581], [-9.822, -6.548, 5.581], [-13.096, 0.0, 7.819], [-9.822, -3.274, 7.819], [-9.822, 0.0, 7.819], [-9.822, 3.274, 7.819], [-6.548, -3.274, 7.819], [-6.548, 0.0, 7.819], [-6.548, 3.274, 7.819], [-3.274, 0.0, 7.819], [-3.274, 3.274, 7.819], [0.0, 0.0, 7.819], [-11.459, 1.637, 7.819], [-8.185, -1.637, 7.819], [-8.185, 1.637, 7.819], [-8.185, 4.911, 7.819], [-4.911, -1.637, 7.819], [-4.911, 1.637, 7.819], [-4.911, 4.911, 7.819], [-1.637, 1.637, 7.819], [-11.459, -1.637, 7.819], [-8.185, -4.911, 7.819], [-11.46, 1.632, 10.135], [-8.185, -1.639, 10.137], [-8.185, 1.635, 10.149], [-8.187, 4.914, 10.143], [-4.913, -1.637, 10.148], [-4.913, 1.636, 10.182], [-4.911, 4.907, 10.18], [-1.636, 1.635, 10.146], [-11.459, -1.642, 10.15], [-8.185, -4.912, 10.148], [-13.1, -0.007, 10.113], [-9.82, -3.271, 10.102], [-9.821, 0.002, 10.101], [-9.823, 3.274, 10.104], [-6.545, -3.274, 10.102], [-6.543, 0.006, 10.114], [-6.538, 3.275, 10.128], [-3.284, 0.009, 10.111], [-3.283, 3.275, 10.128], [0.011, -0.002, 10.111], [-13.089, 0.002, 12.457], [-9.81, -3.265, 12.471], [-9.824, 0.003, 12.449], [-9.831, 3.272, 12.446], [-6.544, -3.28, 12.443], [-6.562, -0.014, 12.475], [-6.577, 3.284, 12.473], [-3.274, -0.01, 12.47], [-3.249, 3.267, 12.488], [-0.001, 0.02, 12.468], [-11.458, 1.634, 12.334], [-8.184, -1.639, 12.334], [-8.192, 1.634, 12.348], [-8.198, 4.93, 12.325], [-4.915, -1.642, 12.353], [-4.915, 1.634, 12.437], [-14.731, -1.635, 12.434], [-11.443, -4.913, 12.331], [-11.446, -1.635, 12.349], [-8.174, -4.903, 12.347], [-19.183, 3.119, 14.697], [-16.129, 3.498, 14.749], [-13.327, 6.246, 14.708], [-19.565, -0.208, 14.724], [-16.41, 0.313, 14.714], [-13.024, 3.175, 14.685], [-10.003, 3.196, 14.695], [-16.89, -3.143, 14.64], [-14.735, -1.788, 15.786], [-12.954, 0.1, 14.688], [-16.414, 6.643, 14.694], [-21.5, 1.725, 15.745], [-19.5, 1.156, 17.663], [-16.718, 2.331, 17.484], [-13.706, 3.447, 17.592], [-10.677, 4.509, 17.37], [-17.447, -1.112, 17.304], [-14.434, 0.373, 17.592], [-11.443, 1.344, 17.22], [-8.409, 2.161, 17.232], [-15.356, -3.25, 17.995], [-18.804, 4.619, 17.434], [-15.837, 5.575, 17.495], [-12.846, 6.569, 17.767], [-18.591, 2.674, 20.161], [-15.59, 3.766, 20.161], [-12.589, 4.857, 20.161], [-19.41, -0.6, 20.161], [-16.409, 0.492, 20.161], [-13.407, 1.583, 20.161], [-10.406, 2.674, 20.161], [-17.227, -2.783, 20.161], [-14.226, -1.691, 20.161], [-11.225, -0.6, 20.161], [-14.772, 7.04, 20.161], [-21.593, 1.583, 20.161], [-19.865, 1.219, 22.723], [-16.863, 2.31, 22.723], [-13.862, 3.402, 22.723], [-10.861, 4.493, 22.723], [-17.682, -0.964, 22.723], [-14.681, 0.128, 22.723], [-11.679, 1.219, 22.723], [-8.678, 2.31, 22.723], [-15.499, -3.146, 22.723], [-19.046, 4.493, 22.723], [-16.045, 5.584, 22.723], [-13.044, 6.676, 22.723]]}, "structure_relaxed_by_DFT": {"cell_angstrom": [[-6.548, 6.548, 0.0], [-9.822, -6.548, 0.0], [0.0, 0.0, 28.223]], "elements": ["C", "C", "C", "C", "C", "C", "C", "C", "C", "C", "Hf", "Hf", "Hf", "Hf", "Hf", "Hf", "Hf", "Hf", "Hf", "Hf", "C", "C", "C", "C", "C", "C", "C", "C", "C", "C", "Hf", "Hf", "Hf", "Hf", "Hf", "Hf", "Hf", "Hf", "Hf", "Hf", "C", "C", "C", "C", "C", "C", "C", "C", "C", "C", "Hf", "Hf", "Hf", "Hf", "Hf", "Hf", "Hf", "Hf", "Hf", "Hf", "C", "C", "C", "C", "C", "C", "C", "C", "C", "C", "Hf", "Hf", "Hf", "Hf", "Hf", "Hf", "Hf", "Hf", "Hf", "Hf", "Mg", "Mg", "Mg", "Mg", "Mg", "Mg", "Mg", "Mg", "Mg", "Mg", "Mg", "Mg", "Mg", "Mg", "Mg", "Mg", "Mg", "Mg", "Mg", "Mg", "Mg", "Mg", "Mg", "Mg", "Mg", "Mg", "Mg", "Mg", "Mg", "Mg", "Mg", "Mg", "Mg", "Mg", "Mg", "Mg", "Mg", "Mg", "Mg", "Mg", "Mg", "Mg", "Mg", "Mg", "Mg", "Mg", "Mg", "Mg"], "positions_angstrom": [[-11.459, 1.636, 5.5], [-8.185, -1.638, 5.5], [-8.185, 1.636, 5.5], [-8.185, 4.911, 5.5], [-4.911, -1.638, 5.5], [-4.911, 1.636, 5.5], [-4.911, 4.911, 5.5], [-1.637, 1.636, 5.5], [-11.459, -1.638, 5.5], [-8.185, -4.912, 5.5], [-13.096, 0.0, 5.581], [-9.822, -3.274, 5.581], [-9.822, 0.0, 5.581], [-9.822, 3.274, 5.581], [-6.548, -3.274, 5.581], [-6.548, 0.0, 5.581], [-6.548, 3.274, 5.581], [-3.274, 0.0, 5.581], [-13.096, -3.274, 5.581], [-9.822, -6.548, 5.581], [-13.096, 0.0, 7.819], [-9.822, -3.274, 7.819], [-9.822, 0.0, 7.819], [-9.822, 3.274, 7.819], [-6.548, -3.274, 7.819], [-6.548, 0.0, 7.819], [-6.548, 3.274, 7.819], [-3.274, 0.0, 7.819], [-3.274, 3.274, 7.819], [0.0, 0.0, 7.819], [-11.459, 1.637, 7.819], [-8.185, -1.637, 7.819], [-8.185, 1.637, 7.819], [-8.185, 4.911, 7.819], [-4.911, -1.637, 7.819], [-4.911, 1.637, 7.819], [-4.911, 4.911, 7.819], [-1.637, 1.637, 7.819], [-11.459, -1.637, 7.819], [-8.185, -4.911, 7.819], [-11.459, 1.638, 10.134], [-8.185, -1.636, 10.138], [-8.187, 1.636, 10.144], [-8.186, 4.915, 10.138], [-4.913, -1.634, 10.147], [-4.912, 1.638, 10.17], [-4.909, 4.91, 10.166], [-1.634, 1.639, 10.141], [-11.457, -1.638, 10.147], [-8.182, -4.909, 10.145], [-13.099, -0.006, 10.102], [-9.82, -3.272, 10.092], [-9.822, 0.0, 10.093], [-9.823, 3.276, 10.093], [-6.547, -3.271, 10.093], [-6.544, 0.007, 10.106], [-6.539, 3.274, 10.115], [-3.281, 0.007, 10.103], [-3.282, 3.272, 10.116], [0.007, -0.002, 10.101], [-13.09, 0.001, 12.455], [-9.809, -3.266, 12.479], [-9.828, 0.006, 12.456], [-9.829, 3.277, 12.446], [-6.543, -3.278, 12.456], [-6.562, -0.01, 12.48], [-6.572, 3.281, 12.46], [-3.272, -0.008, 12.472], [-3.249, 3.269, 12.481], [0.004, 0.017, 12.463], [-11.461, 1.634, 12.336], [-8.185, -1.635, 12.341], [-8.196, 1.639, 12.349], [-8.196, 4.926, 12.33], [-4.914, -1.638, 12.357], [-4.914, 1.635, 12.434], [-14.732, -1.635, 12.421], [-11.442, -4.913, 12.336], [-11.453, -1.638, 12.351], [-8.175, -4.904, 12.347], [-19.183, 3.107, 14.678], [-16.135, 3.476, 14.726], [-13.359, 6.298, 14.699], [-19.536, -0.187, 14.704], [-16.397, 0.291, 14.685], [-13.011, 3.203, 14.676], [-9.962, 3.197, 14.66], [-16.855, -3.147, 14.621], [-14.722, -1.8, 15.742], [-12.981, 0.098, 14.66], [-16.43, 6.633, 14.674], [-21.479, 1.714, 15.71], [-19.536, 1.183, 17.663], [-16.746, 2.338, 17.484], [-13.728, 3.436, 17.593], [-10.714, 4.502, 17.328], [-17.477, -1.126, 17.258], [-14.466, 0.368, 17.552], [-11.463, 1.348, 17.174], [-8.426, 2.122, 17.164], [-15.397, -3.253, 17.943], [-18.82, 4.635, 17.392], [-15.856, 5.578, 17.474], [-12.853, 6.582, 17.739], [-18.584, 2.669, 20.106], [-15.583, 3.76, 20.106], [-12.582, 4.852, 20.106], [-19.402, -0.605, 20.106], [-16.401, 0.486, 20.106], [-13.4, 1.577, 20.106], [-10.399, 2.669, 20.106], [-17.22, -2.788, 20.106], [-14.218, -1.697, 20.106], [-11.217, -0.605, 20.106], [-14.764, 7.034, 20.106], [-21.585, 1.577, 20.106], [-19.857, 1.214, 22.669], [-16.856, 2.305, 22.669], [-13.855, 3.396, 22.669], [-10.854, 4.488, 22.669], [-17.674, -0.969, 22.669], [-14.673, 0.122, 22.669], [-11.672, 1.214, 22.669], [-8.671, 2.305, 22.669], [-15.492, -3.152, 22.669], [-19.039, 4.488, 22.669], [-16.037, 5.579, 22.669], [-13.036, 6.67, 22.669]]}, "work_of_adhesion_is_capped": "The calculated work to part is larger than the metal's own work of cohesion, so the work of adhesion is the latter. The work to part is the interface's, and a margin of under about 0.1 J/m² doesn't settle which would break first.", "notes_on_the_results": {"warnings": ["The first layer's atoms have moved sideways against one another by 1.0 Å in rms, so that layer has turned or rearranged under the rest of the film, and the results are for that structure. In PET-MAD this placing takes 1.47 J/m² to part, against a median of 1.46 for all 16."]}, "run_times": ["search of a film's placings with PET-MAD (128 atoms): 78 s on 16 vCPUs (AMD EPYC).", "r²SCAN+rVV10 relaxation of a slab, 5 runs (48 to 128 atoms): 48 to 916 s each on 16 vCPUs (AMD EPYC, Intel Xeon)."]}